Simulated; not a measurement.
{"formula": "GeSi7", "space_group": "P-43m", "property": "electronic permittivity and Born charges", "method": {"name": "HSE06 perturbation theory, with the ions held, on the structure from r²SCAN", "program": "dft", "known_error": "In our tests of HSE06 on 19 crystals without moments, the electronic permittivity was typically 2% from the measured one, and at worst 35% too low."}, "notes": ["The indices and the reflectance, at normal incidence, hold well below the gap and above the vibrations, and the polarisability is by Clausius and Mossotti's relation.", "Tensors have x along a and y in the plane of a and b, and a Born tensor is that of the atom at its site's listed position, with a row for each direction of the field. An element's sites are numbered in the structure's order.", "The structure's stability wasn't tested in HSE06."], "caution": "Some of these results are doubtful; see the notes after them.", "structure": {"cell": {"a": 5.469}, "sites": [["Ge", "1a", 0, 0, 0], ["Si", "3c", 0, 0.5, 0.5], ["Si", "4e", 0.2524, 0.2524, 0.2524]], "relaxed_in": "r²SCAN", "starting_structure": "a calculated one from the Materials Project"}, "values": {"electronic_permittivity": 11.5, "refractive_index": 3.39, "principal_refractive_indices": [3.387, 3.387, 3.387], "birefringence": 0.0, "reflectance_below_the_gap": 0.296, "electronic_polarisability_Å3_per_formula_unit": 30.4, "electronic_permittivity_tensor": [[11.5, 0, 0], [0, 11.5, 0], [0, 0, 11.5]], "born_charges_e": [{"site": "Ge", "mean": 0.04}, {"site": "Si1", "mean": -0.04, "tensor": [[-0.01, 0, 0], [0, -0.05, 0], [0, 0, -0.05]]}, {"site": "Si2", "mean": 0.02, "tensor": [[0.02, 0.02, 0.02], [0.02, 0.02, 0.02], [0.02, 0.02, 0.02]]}]}, "ground_state": {"method": "r²SCAN", "program": "dft", "energy_above_hull_meV_per_atom": 4, "magnetic_order": "none"}, "notes_on_the_results": {"notes": ["Where the gap without exact exchange is narrow or closed, as it is here, HSE06's electronic permittivity can be far off.", "The remaining notes are on the crystal's structure and ground state.", "At its size, the gap in r²SCAN is typically 20 to 40% too narrow, by our tests, and can be under half the real one."]}, "run_times": {"this_property": ["HSE06 single point (8 atoms, 54 k-points): 7 s on 16 vCPUs (AMD EPYC).", "HSE06 DFPT permittivity and Born charges with their ground state (8 atoms, 54 k-points, 360-point k-mesh for the field's response in a reduced basis, 3×3×3 k-mesh for the exact exchange in that response): 8.2 min on 16 vCPUs (Intel Xeon).", "Together these used 2.2 vCPU-hours."]}}